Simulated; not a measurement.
{"formula": "Ti6Rh7Ga16", "space_group": "Fm-3m", "property": "relaxed structure and formation energy", "method": {"name": "r²SCAN", "program": "dft", "known_error": "On alloys and other crystals with few anions or none in our tests, it missed measured formation enthalpies by 0.05 eV per atom and volumes by 1.5% on average. Its competing phases and elements may have used one too. Put on one zero, their energies agreed within 0.13 meV per atom in nine of ten, but about one magnetic run in fifty ended in another state."}, "notes": ["A learned potential took the relaxation's first steps, and DFT finished it. No distortion of lower symmetry was looked for, except any that an order of spins or orbitals brings, so the crystal may be unstable against one.", "The hull is built from a list of measured and predicted phases of these elements, in the same method. Most of those were relaxed by a learned potential and then loosely by DFT, which in a few left the potential's cell as it was.", "In our tests the cohesive energies of 22 transition metals missed by 0.4 eV per atom on average, and a compound carries its elements' errors in proportion.", "The states at the Fermi level are averaged over about 0.1 eV.", "A label such as Rh1 counts that element's sites, in the structure's order.", "The formation energy is relative to ω-Ti (lower in r²SCAN than its usual form), fcc Rh and α-Ga.", "Our list of phases has no other structure of this formula, so none was compared."], "values": {"formation_energy_eV_per_atom": -0.599, "energy_above_hull_meV_per_atom": 64, "cohesive_energy_eV_per_atom": 4.45, "band_gap_eV": 0.0, "states_at_fermi_level_per_eV_per_atom": 0.48, "unenhanced_sommerfeld_coefficient_mJ_per_K2_per_mol_of_atoms": 1.13, "density_g_per_cm3": 8.02, "volume_Å3_per_atom": 15.16, "magnetic_order": "none", "dimensions_of_bonding": 3, "is_polar": false, "nearest_neighbours_Å": {"Rh–Ga": 2.49, "Ti–Ga": 2.61}, "neighbours": {"Ti": "8 Ga (4 at 2.61 and 4 at 3.09 Å), 4 Rh at 3.11 Å and 4 Ti at 3.22 Å", "Rh1": "8 Ga at 2.56 Å [cube]", "Rh2": "8 Ga (4 at 2.49 and 4 at 2.63 Å) and 4 Ti at 3.11 Å", "Ga1": "4 Rh (1 at 2.56 and 3 at 2.63 Å), 6 Ga (3 at 2.78 and 3 at 2.96 Å) and 3 Ti at 3.09 Å", "Ga2": "3 Rh at 2.49 Å, 3 Ti at 2.61 Å and 3 Ga at 2.78 Å"}, "lowest_mixture_of_other_formulas": [{"formula": "Ti8Rh7Ga15", "space_group": "Imm2", "share_of_atoms": 0.626, "formation_energy_eV_per_atom": -0.71, "structure_is_by_analogy": true}, {"formula": "Rh3Ga5", "space_group": "P-1", "share_of_atoms": 0.254, "formation_energy_eV_per_atom": -0.633, "structure_is_from": "the Materials Project"}, {"formula": "TiGa2", "space_group": "I4_1/amd", "share_of_atoms": 0.12, "formation_energy_eV_per_atom": -0.483, "structure_is_from": "the Materials Project"}], "energy_above_that_mixture_meV_per_atom": 64}, "structure": {"cell": {"a": 12.072}, "sites": [["Ti", "24e", 0.3112, 0, 0], ["Rh", "4a", 0, 0, 0], ["Rh", "24d", 0, 0.25, 0.25], ["Ga", "32f", 0.1226, 0.1226, 0.1226], ["Ga", "32f", 0.3494, 0.3494, 0.3494]], "relaxed_in": "r²SCAN", "before_relaxation": {"source": "a calculated one from the Materials Project", "space_group": "Fm-3m", "cell": {"a": 12.214}, "sites": [["Ti", "24e", 0.3111, 0, 0], ["Rh", "4a", 0, 0, 0], ["Rh", "24d", 0, 0.25, 0.25], ["Ga", "32f", 0.1225, 0.1225, 0.1225], ["Ga", "32f", 0.3493, 0.3493, 0.3493]]}}, "notes_on_the_results": {"notes": ["The relaxed crystal is itself among the listed phases, one from the Materials Project, and the Materials Project or the COD lists a sample in its space group.", "No lower state came from starting with parallel or opposed spins. The first, coarse run had moments, which died in the relaxation."]}, "run_times": {"relaxation_and_ground_state": ["The learned potential PET-MAD, first guess at the structure, which DFT may not use (29 atoms): 12 s on 4 vCPUs (AMD EPYC).", "r²SCAN single point, 9 runs: from 16 s (29 atoms, 4×4×4 k-mesh, light settings) to 2.3 min (58 atoms, 32 k-points, spin-polarised, light settings) on 4 vCPUs, summing to 8.5 min.", "r²SCAN single point (29 atoms, 4×4×4 k-mesh, spin-polarised, light settings): 13 s on 16 vCPUs (AMD EPYC 9R45).", "r²SCAN single point (58 atoms, 32 k-points, spin-polarised, light settings): 3 s on one H100 GPU.", "r²SCAN relaxation, 2 runs (29 atoms, 5×5×5 k-mesh, spin-polarised, 5 steps): 23 to 33 s each on 16 vCPUs.", "r²SCAN single point with band energies (29 atoms, 5×5×5 k-mesh, bands at 29 k-points): 27 s on 4 vCPUs (AMD EPYC 9R45).", "Together these used 55 vCPU-minutes and 3 s of an H100."]}}